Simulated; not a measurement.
{"formula": "Mn3Ir", "space_group": "P4/mmm", "property": "magnetic ground state among collinear orders", "method": {"name": "r²SCAN", "program": "dft", "known_error": "On metals of V to Ni other than oxides and halides in our tests, it told rightly whether a magnet has a net moment or is an antiferromagnet in 82 of 96, made strong magnets' net moments 14% too large on average, and gave moments to 13 of 22 that have no magnetic order. Its competing phases and elements may have used any of our builds. Put on one zero, their energies agreed within 0.13 meV per atom in nine of ten, but about one magnetic run in fifty ended in another state."}, "notes": ["The moments are spins alone, and a site's is that within a sphere whose radius is about 0.4 of its atom's shortest bond.", "A label such as Mn1 counts that element's sites, in the structure's order.", "The values with spin–orbit coupling rest on a further run, with no atom moved and the spins started along c. All the others leave it out.", "The polarisation is averaged over about 0.1 eV.", "Moments that are too large can reverse the polarisation's sign, as they do in iron.", "In our tests r²SCAN made most magnetic metals' net moments too large, a few by over half. A weak moment can be several times too large, and even a large one may not be real.", "r²SCAN's large moments on Mn made several metals' volumes over 5% too large in our tests."], "caution": "Some of these results are doubtful; see the notes after them.", "structure": {"cell": {"a": 3.131, "c": 5.803}, "sites": [["Mn", "1a", 0, 0, 0], ["Mn", "2h", 0.5, 0.5, 0.2483], ["Ir", "1b", 0, 0, 0.5]], "relaxed_in": "r²SCAN", "starting_structure": "a calculated one from the Alexandria database"}, "values": {"magnetic_order": "ferrimagnetic", "kind_of_order_is_decided_in_this_method": false, "net_moment_μB_per_formula_unit": 4.46, "magnetisation_T": 0.91, "site_moments_μB": {"Mn1": -3.7, "Mn2": 3.79, "Ir": 0.56}, "spin_polarisation_at_fermi_level_percent": 4, "with_spin_orbit": {"sizes_of_spin_moments_μB": {"Mn": 3.75, "Ir": 0.53}, "net_spin_moment_μB_per_formula_unit": 4.43}, "without_it_on_the_same_k_points": {"sizes_of_spin_moments_μB": {"Mn": 3.76, "Ir": 0.56}, "net_spin_moment_μB_per_formula_unit": 4.46}, "list_of_orders": [{"order": "the ground state's order (spins opposed in all of the Mn1–Mn2 pairs at 2.64 Å and none of the Mn2–Mn2 pairs at 2.92 Å)", "energy_meV_per_magnetic_atom": -319}, {"order": "spins opposed in all of the Mn1–Mn2 pairs at 2.64 Å and all of the Mn2–Mn2 pairs at 2.92 Å", "energy_meV_per_magnetic_atom": -286}, {"order": "spins opposed in half of the Mn1–Mn2 pairs at 2.64 Å and all of the Mn2–Mn2 pairs at 2.92 Å", "energy_meV_per_magnetic_atom": -182}, {"order": "parallel spins", "energy_meV_per_magnetic_atom": 0}]}, "ground_state": {"method": "r²SCAN", "program": "dft", "energy_above_hull_meV_per_atom": 94}, "notes_on_the_results": {"notes": ["By their coarse meshes of k-points, the list's energies can be several meV off.", "The crystal's relaxation moved far from the starting structure.", "The crystal's relaxation began in space group Pmmm with 4 atoms in the primitive cell, and ended within 0.03 Å of the higher symmetry of space group P4/mmm.", "The crystal lies 94 meV per atom above another structure of this formula, one built by analogy with a form of Re₃Ir, in space group Pm-3m.", "The magnetic order is undecided, since the lowest states are too close to rank with confidence. One of them has opposed spins and no net moment, and the values are for another. Spins are opposed in all of the Mn1–Mn2 pairs at 2.64 Å and in none of the Mn2–Mn2 pairs at 2.88 Å.", "This is the lowest state found from 25 collinear starts. The list's distances and energies, per Mn, are from rougher runs with fewer k-points, on one structure close to the final one. With the two compared states relaxed and with the full k-points, this state lies 288 meV per Mn below parallel spins. The list leaves out further states, from −140 up."]}}